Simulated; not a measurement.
{"formula": "Ta5Ga13", "space_group": "Cmmm", "property": "electric field gradients and quadrupole couplings", "method": {"name": "r²SCAN", "program": "dft", "known_error": "In our tests on 74 crystals, 83 quadrupole couplings of various elements lay typically 10% from the measured ones, and within 25% four times in five, though small ones can be far off."}, "notes": ["The gradients are for atoms at rest. Vzz is the tensor's principal value of largest size. A coupling is the size of eQVzz/h, for the isotope's tabulated quadrupole moment Q (Stone, IAEA, INDC(NDS)-0833, 2021). A site's number counts its element's sites in the structure's order.", "Spin–orbit coupling is left out, which can move the gradients at and beside Ta. In our tests it moved some heavy elements' by next to nothing, and Bi's in Bi₂Se₃ by over half."], "caution": "Some of these results are doubtful; see the notes after them.", "values": {"sites": {"Ta1": {"Vzz_1e21_V_per_m2": -14.7, "asymmetry": 0.01, "isotope": "181Ta", "quadrupole_coupling_size_MHz": 1126, "highest_NQR_line_MHz": 241}, "Ta2": {"Vzz_1e21_V_per_m2": -9.79, "asymmetry": 0.0, "isotope": "181Ta", "quadrupole_coupling_size_MHz": 751, "highest_NQR_line_MHz": 161}, "Ta3": {"Vzz_1e21_V_per_m2": -14.2, "asymmetry": 0.06, "isotope": "181Ta", "quadrupole_coupling_size_MHz": 1089, "highest_NQR_line_MHz": 233}, "Ga1": {"Vzz_1e21_V_per_m2": 13.9, "asymmetry": 0.01, "Vzz_axis": "along b", "isotope": "69Ga", "quadrupole_coupling_size_MHz": 57.4, "highest_NQR_line_MHz": 28.7}, "Ga2": {"Vzz_1e21_V_per_m2": 13.9, "asymmetry": 0.01, "Vzz_axis": "along b", "isotope": "69Ga", "quadrupole_coupling_size_MHz": 57.3, "highest_NQR_line_MHz": 28.6}, "Ga3": {"Vzz_1e21_V_per_m2": -2.78, "asymmetry": 0.76, "Vzz_axis": "along b", "isotope": "69Ga", "quadrupole_coupling_size_MHz": 11.5, "highest_NQR_line_MHz": 6.26}, "Ga4": {"Vzz_1e21_V_per_m2": -2.37, "asymmetry": 0.34, "Vzz_axis": "along b", "isotope": "69Ga", "quadrupole_coupling_size_MHz": 9.81, "highest_NQR_line_MHz": 5.0}, "Ga5": {"Vzz_1e21_V_per_m2": -2.31, "asymmetry": 0.47, "Vzz_axis": "along b", "isotope": "69Ga", "quadrupole_coupling_size_MHz": 9.57, "highest_NQR_line_MHz": 4.95}, "Ga6": {"Vzz_1e21_V_per_m2": -2.53, "asymmetry": 0.77, "Vzz_axis": "along b", "isotope": "69Ga", "quadrupole_coupling_size_MHz": 10.5, "highest_NQR_line_MHz": 5.73}, "Ga7": {"Vzz_1e21_V_per_m2": 7.9, "asymmetry": 0.25, "Vzz_axis": "along b", "isotope": "69Ga", "quadrupole_coupling_size_MHz": 32.7, "highest_NQR_line_MHz": 16.5}}}, "structure": {"cell": {"a": 3.761, "b": 40.086, "c": 3.757}, "sites": [["Ta", "2a", 0, 0, 0], ["Ta", "4i", 0, 0.2165, 0], ["Ta", "4j", 0, 0.3918, 0.5], ["Ga", "2c", 0.5, 0, 0.5], ["Ga", "4i", 0, 0.1118, 0], ["Ga", "4i", 0, 0.3351, 0], ["Ga", "4i", 0, 0.4453, 0], ["Ga", "4j", 0, 0.0548, 0.5], ["Ga", "4j", 0, 0.1643, 0.5], ["Ga", "4j", 0, 0.2718, 0.5]], "relaxed_in": "r²SCAN", "starting_structure": "a calculated one from the Open Quantum Materials Database"}, "ground_state": {"method": "r²SCAN", "program": "dft", "energy_above_hull_meV_per_atom": 0, "magnetic_order": "none"}, "notes_on_the_results": {"notes": ["By Löwdin's projections, Ga1's p orbital along the axis of Vzz holds 0.50 electrons, and the two across it 0.76 each on average; Ga2's p orbital along the axis of Vzz holds 0.50 electrons, and the two across it 0.77 each on average; Ga7's p orbital along the axis of Vzz holds 0.66 electrons, and the two across it 0.81 each on average. These counts move charge from anions to cations, so they compare only between sites with like neighbours, and to about 0.03 electron. In our tests such counts followed large changes of a gradient, but not always those of about 10%.", "At Ta1, Ta2 and Ta3, a coarser mesh of k-points may change the gradient by up to a quarter, or by 0.04 × 10²¹ V/m² where it is small."]}, "run_times": {"this_property": ["r²SCAN single point with electric field gradients, 2 runs (18 atoms): 19 s (320 k-points) and 34 s (648 k-points) on 16 vCPUs (AMD EPYC).", "r²SCAN single point (18 atoms, 320 k-points): 21 s on 16 vCPUs (AMD EPYC).", "Together these used 20 vCPU-minutes."]}}